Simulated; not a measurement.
{"formula": "SrInSe2", "space_group": "P1", "property": "Bader charges", "method": {"name": "r²SCAN+rVV10, with Bader's analysis of the density", "program": "our DFT code", "known_error": "In our tests on over 100 crystals, our DFT code's and VASP's mean charges of an element differed by 0.01 e in the median, and by about 0.3 e at most, in perchlorates, where our DFT code's match a calculation with all the electrons."}, "notes": ["Sites are numbered by element in the order of the structure's list, and are given only where an element's atoms differ by 0.05 e or more.", "A Bader charge is not an oxidation state: in a salt it's usually smaller, and in an alloy it also counts how the atoms share the space.", "Our own script averages the atoms' charges, and gives any maximum of the density on a bond between two like atoms of a non-metal or metalloid to those atoms.", "The remaining notes are on the crystal's structure and ground state.", "The gap in r²SCAN+rVV10 is typically 20 to 30% too narrow, by our tests."], "values": {"mean_charges_e": {"Sr": 1.52, "In": 0.79, "Se": -1.15}, "charges_of_unlike_sites_e": {"In1": 0.87, "In2": 0.7, "Se1": -1.0, "Se2": -1.13, "Se3": -1.24, "Se4": -1.25}, "mean_basin_volumes_Å3": {"Sr": 20.5, "In": 25.7, "Se": 39.8}}, "structure": {"cell": {"a": 4.191, "b": 7.763, "c": 8.755, "alpha": 115.24, "beta": 92.8, "gamma": 99.74}, "sites": [["Sr", "1a", 0, 0, 0], ["Sr", "1a", 0.2256, 0.6033, 0.3638], ["In", "1a", 0.7335, 0.1762, 0.5769], ["In", "1a", 0.7676, 0.467, 0.9042], ["Se", "1a", 0.213, 0.2041, 0.4059], ["Se", "1a", 0.3752, 0.718, 0.0461], ["Se", "1a", 0.6295, 0.3206, 0.1181], ["Se", "1a", 0.8048, 0.8657, 0.617]], "relaxed_in": "r²SCAN+rVV10", "starting_structure": "a calculated one from the Alexandria database"}, "ground_state": {"method": "r²SCAN+rVV10", "program": "our DFT code", "energy_above_hull_meV_per_atom": 113, "magnetic_order": "none"}, "run_times": {"this_property": ["Our DFT code, r²SCAN+rVV10 single point with Bader charges (8 atoms, 180 k-points): 24 s on 16 vCPUs (Intel Xeon)."]}}